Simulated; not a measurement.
{"material": "amorphous Nb₀.₇Hf₀.₃O₂.₀₁N₀.₂₂ on GaN", "family": "amorphous insulators on GaN and silicon carbide", "design": {"channel": "GaN", "host": "Nb", "guest": "Hf", "share": 0.3, "nitrogen": 0.1}, "what": "one cell of amorphous Nb₀.₇Hf₀.₃O₂.₀₁N₀.₂₂", "formula": "Hf9Nb21N7O60", "method": "Quenched from the melt with the learned potential PET-MAD, which also gave the vibrations, and relaxed with its cell in r²SCAN (our DFT code). The gap with vibrations is from one snapshot, so its difference from the gap at rest is noisy. A gap is at Γ. It passes over one filled level for every 20 anions, and up to as many empty ones that are spread over fewer than ten atoms. The optical permittivity is from r²SCAN in VASP.", "check_against_measurements": {"summary": "Barriers for holes were compared with 18 photoemission values from three groups, mostly of simple oxides on GaN. A change of insulator within one group's values was 0.63 eV off, against 1.03 eV for predicting no change, but among the metal oxides alone it was hardly better than predicting no change. Barriers for electrons failed the same check (1.6 eV off, no better than no change), and oxynitrides, the interface's own dipole and the other properties are unchecked.", "properties": {"barrier for holes": {"bar": "missed, with an error in a change of 0.63 eV, where 0.5 was allowed and predicting no change gives 1.03", "least_change_taken_as_resolved": "0.65 eV"}}, "failed": {"barrier for electrons": "an error in a change of 1.63 eV, against a bar of 0.50 and 1.60 for predicting no change"}}, "known_limit": "Against 12 measured cases on GaN and SiC, ten of this method's conduction edges were within about 0.8 eV, as often high as low. MgO's was about 3 eV too low, and that of an oxide of Al and Ti 1.5 eV too high. So a change in the barrier for electrons between insulators was no better than predicting none.", "caveats": ["By our own rule, a cell is partly crystallised if its cations' strongest Bragg peak is over half a perfect crystal's. Glassy ones have 0.15 to 0.4 of it, and some lie between.", "The hybrid's gaps of these glasses can miss those of real films by about 2 eV either way. Silica's is 9.9 eV against a measured 8.9 (Afanas'ev and Stesmans, 2000), and MgO's barriers on GaN are 2.3 eV for holes and 0.1 for electrons, against a measured 1.2 and 2.8 (Supardan and colleagues, 2019)."], "quench_ps": 13.8, "partly_crystallised": false, "gap_ev": {"r2scan": 3.222, "hse06": 4.001, "dielectric_dependent_pbe0": 4.63, "dielectric_dependent_pbe0_with_vibrations": 4.493}, "cations": {"Hf": {"anions_around": 6.222, "median_bond_angstrom": 2.109}, "Nb": {"anions_around": 5.429, "median_bond_angstrom": 1.965}}, "largest_force_left_ev_angstrom": 0.042, "structure_from_learned_potential": {"lattice_angstrom": [[11.445, 0.0, 0.0], [0.0, 11.445, 0.0], [0.0, 0.0, 11.445]], "sites_fractional": [["O", 0.3759, 0.063, 0.368], ["Hf", 0.9773, 0.2361, 0.8304], ["Hf", 0.3034, 0.2174, 0.3385], ["Hf", 0.4938, 0.7935, 0.6033], ["O", 0.3168, 0.9752, 0.8317], ["O", 0.5783, 0.7879, 0.9892], ["O", 0.4433, 0.9924, 0.0409], ["Nb", 0.3938, 0.1774, 0.7846], ["O", 0.8055, 0.1877, 0.4645], ["Nb", 0.3439, 0.7531, 0.3864], ["O", 0.097, 0.3918, 0.8642], ["O", 0.1872, 0.5178, 0.0863], ["Nb", 0.7055, 0.7769, 0.8661], ["O", 0.5288, 0.0846, 0.8013], ["O", 0.9838, 0.071, 0.5112], ["O", 0.7213, 0.0062, 0.6239], ["O", 0.1348, 0.639, 0.9091], ["Nb", 0.5094, 0.3521, 0.099], ["O", 0.63, 0.5948, 0.4155], ["O", 0.5249, 0.8246, 0.7789], ["O", 0.097, 0.1042, 0.7508], ["Hf", 0.6926, 0.5836, 0.5853], ["O", 0.4909, 0.5797, 0.911], ["Nb", 0.1534, 0.0936, 0.5798], ["O", 0.8673, 0.7894, 0.9197], ["Nb", 0.5904, 0.6352, 0.0739], ["Nb", 0.0605, 0.4502, 0.0167], ["N", 0.0368, 0.1262, 0.9699], ["O", 0.0889, 0.7025, 0.6686], ["O", 0.5638, 0.4112, 0.5353], ["O", 0.0321, 0.759, 0.1271], ["O", 0.7231, 0.6261, 0.9512], ["O", 0.305, 0.5351, 0.7981], ["N", 0.9315, 0.5242, 0.7493], ["Nb", 0.9812, 0.2197, 0.413], ["Nb", 0.95, 0.4402, 0.5899], ["O", 0.8584, 0.3538, 0.9036], ["O", 0.3676, 0.3639, 0.4016], ["N", 0.0782, 0.7673, 0.4096], ["Nb", 0.4934, 0.4717, 0.3938], ["O", 0.515, 0.6145, 0.6385], ["O", 0.9375, 0.5662, 0.994], ["O", 0.8366, 0.8285, 0.3943], ["Nb", 0.4318, 0.8828, 0.9096], ["Nb", 0.0769, 0.14, 0.1371], ["Nb", 0.9867, 0.744, 0.546], ["Nb", 0.0107, 0.7362, 0.9713], ["O", 0.9601, 0.1875, 0.2588], ["N", 0.1519, 0.2021, 0.4421], ["Nb", 0.1045, 0.8387, 0.2641], ["O", 0.3805, 0.4208, 0.0464], ["O", 0.9161, 0.8753, 0.6061], ["O", 0.6702, 0.9703, 0.386], ["O", 0.0849, 0.8737, 0.903], ["O", 0.2893, 0.1827, 0.9167], ["Nb", 0.6806, 0.2757, 0.5383], ["Nb", 0.6985, 0.0722, 0.7666], ["O", 0.8379, 0.1359, 0.8139], ["N", 0.4896, 0.8312, 0.3985], ["O", 0.4449, 0.3267, 0.7632], ["O", 0.3037, 0.1579, 0.6522], ["O", 0.6708, 0.4806, 0.7584], ["O", 0.9644, 0.2911, 0.6582], ["Hf", 0.8302, 0.9778, 0.4896], ["O", 0.2177, 0.0205, 0.0528], ["Nb", 0.1509, 0.0214, 0.8988], ["O", 0.4396, 0.2167, 0.2002], ["O", 0.6691, 0.2323, 0.6873], ["O", 0.5545, 0.4034, 0.2648], ["O", 0.3883, 0.5976, 0.3588], ["O", 0.5651, 0.1795, 0.4631], ["N", 0.2626, 0.825, 0.257], ["O", 0.7767, 0.4193, 0.5531], ["O", 0.4357, 0.6332, 0.1176], ["O", 0.6598, 0.7657, 0.546], ["O", 0.7098, 0.9456, 0.8692], ["Nb", 0.3613, 0.1338, 0.0704], ["Hf", 0.3214, 0.5891, 0.982], ["Hf", 0.6699, 0.7746, 0.3671], ["O", 0.1099, 0.4771, 0.594], ["O", 0.059, 0.9954, 0.2271], ["O", 0.8786, 0.6136, 0.5373], ["O", 0.4961, 0.2231, 0.9942], ["O", 0.4825, 0.9734, 0.5882], ["N", 0.2251, 0.2003, 0.1759], ["O", 0.2032, 0.9584, 0.5408], ["Nb", 0.516, 0.0189, 0.44], ["Hf", 0.4845, 0.4983, 0.7638], ["O", 0.7359, 0.6955, 0.7338], ["Hf", 0.1343, 0.5542, 0.7477], ["O", 0.6622, 0.6997, 0.2039], ["Nb", 0.8102, 0.5008, 0.8553], ["O", 0.3309, 0.7517, 0.551], ["O", 0.9664, 0.3803, 0.4279], ["O", 0.3344, 0.7673, 0.952], ["O", 0.0283, 0.3204, 0.0982], ["O", 0.6255, 0.4607, 0.0596]]}, "structure_after_r2scan": {"lattice_angstrom": [[11.09, 0.089, -0.11], [0.089, 11.587, -0.088], [-0.11, -0.088, 11.498]], "sites_fractional": [["O", 0.3735, 0.0569, 0.3524], ["Hf", 0.9838, 0.2381, 0.8228], ["Hf", 0.3075, 0.2174, 0.3378], ["Hf", 0.4951, 0.7985, 0.6063], ["O", 0.3138, 0.9701, 0.8371], ["O", 0.5814, 0.7886, 0.9959], ["O", 0.4478, 0.9919, 0.0466], ["Nb", 0.398, 0.1867, 0.7965], ["O", 0.8031, 0.1885, 0.462], ["Nb", 0.3133, 0.7562, 0.4038], ["O", 0.1048, 0.3815, 0.8667], ["O", 0.185, 0.5184, 0.08], ["Nb", 0.7011, 0.7765, 0.8665], ["O", 0.5307, 0.0844, 0.8083], ["O", 0.9875, 0.069, 0.505], ["O", 0.729, 0.0052, 0.6212], ["O", 0.1362, 0.6439, 0.9025], ["Nb", 0.5117, 0.3536, 0.096], ["O", 0.6233, 0.5958, 0.4187], ["O", 0.5261, 0.8251, 0.7858], ["O", 0.0948, 0.0981, 0.7505], ["Hf", 0.695, 0.5826, 0.5862], ["O", 0.4937, 0.584, 0.9095], ["Nb", 0.1579, 0.0965, 0.5794], ["O", 0.8649, 0.7879, 0.9331], ["Nb", 0.5949, 0.6316, 0.0759], ["Nb", 0.0577, 0.4409, 0.0146], ["N", 0.0323, 0.1309, 0.9673], ["O", 0.0874, 0.7012, 0.6588], ["O", 0.5522, 0.4123, 0.5304], ["O", 0.037, 0.7509, 0.1361], ["O", 0.7228, 0.6257, 0.9493], ["O", 0.3032, 0.5341, 0.7966], ["N", 0.934, 0.5188, 0.7447], ["Nb", 0.978, 0.2169, 0.409], ["Nb", 0.9522, 0.4333, 0.5815], ["O", 0.8703, 0.3604, 0.9098], ["O", 0.3564, 0.3715, 0.3953], ["N", 0.1124, 0.7675, 0.4152], ["Nb", 0.4794, 0.4807, 0.3921], ["O", 0.5166, 0.6183, 0.6402], ["O", 0.9404, 0.5682, 0.9924], ["O", 0.8483, 0.8192, 0.3979], ["Nb", 0.4302, 0.88, 0.9194], ["Nb", 0.073, 0.1406, 0.1343], ["Nb", 0.9882, 0.7423, 0.5324], ["Nb", 0.0129, 0.7338, 0.9794], ["O", 0.9514, 0.186, 0.2554], ["N", 0.1551, 0.2014, 0.443], ["Nb", 0.1045, 0.8443, 0.2643], ["O", 0.3818, 0.4214, 0.0347], ["O", 0.9307, 0.8753, 0.6014], ["O", 0.6707, 0.9614, 0.3849], ["O", 0.0812, 0.8743, 0.915], ["O", 0.285, 0.179, 0.9207], ["Nb", 0.6667, 0.2732, 0.5296], ["Nb", 0.6996, 0.0709, 0.7632], ["O", 0.831, 0.1513, 0.8133], ["N", 0.48, 0.8296, 0.4095], ["O", 0.4492, 0.3325, 0.7744], ["O", 0.3049, 0.1643, 0.6635], ["O", 0.6727, 0.4773, 0.7583], ["O", 0.9754, 0.2852, 0.648], ["Hf", 0.8349, 0.9738, 0.4883], ["O", 0.2152, 0.0243, 0.0558], ["Nb", 0.1472, 0.0189, 0.8998], ["O", 0.4467, 0.2226, 0.1992], ["O", 0.654, 0.2242, 0.6743], ["O", 0.5421, 0.4211, 0.2593], ["O", 0.3639, 0.6055, 0.3703], ["O", 0.5546, 0.1765, 0.4511], ["N", 0.2648, 0.8332, 0.2556], ["O", 0.7737, 0.4163, 0.5545], ["O", 0.4367, 0.6298, 0.1176], ["O", 0.6673, 0.7641, 0.5483], ["O", 0.7216, 0.942, 0.8576], ["Nb", 0.3634, 0.1335, 0.0743], ["Hf", 0.3187, 0.5899, 0.9779], ["Hf", 0.6648, 0.7706, 0.3717], ["O", 0.1149, 0.4754, 0.5899], ["O", 0.0548, 0.9976, 0.2235], ["O", 0.8833, 0.6093, 0.5299], ["O", 0.4953, 0.2213, 0.9929], ["O", 0.4864, 0.9774, 0.5902], ["N", 0.226, 0.202, 0.1772], ["O", 0.2226, 0.9698, 0.5318], ["Nb", 0.5093, 0.006, 0.4365], ["Hf", 0.4837, 0.5026, 0.7623], ["O", 0.7398, 0.692, 0.7375], ["Hf", 0.1288, 0.5579, 0.7422], ["O", 0.6678, 0.6947, 0.2079], ["Nb", 0.8138, 0.5023, 0.856], ["O", 0.3266, 0.7568, 0.5696], ["O", 0.963, 0.3771, 0.4209], ["O", 0.3315, 0.7679, 0.9618], ["O", 0.0278, 0.3208, 0.1057], ["O", 0.632, 0.4591, 0.0595]]}, "run_times": ["r²SCAN and HSE06 on the channel's crystal in our DFT code (4 atoms): 11 s on 16 vCPUs (Intel Xeon).", "melt, quench and vibrations of the glass with PET-MAD, 6 runs (97 atoms): 1,223 to 1,701 s each on 4 vCPUs (AMD EPYC).", "r²SCAN relaxation of the glass in our DFT code, 6 runs (97 atoms): 277 to 909 s each on 16 vCPUs (Intel Xeon).", "levels of the glass in our DFT code, once with HSE06 and twice with dielectric-dependent PBE0, 6 runs (97 atoms): 410 to 1,026 s each on 16 vCPUs (AMD EPYC, Intel Xeon).", "melt and quench of the insulator on the channel with PET-MAD, 10 runs (283 atoms): 596 to 1,910 s each on 16 vCPUs (AMD EPYC, Intel Xeon).", "r²SCAN relaxation of the stack in our DFT code, 10 runs (373 atoms): 448 to 1,454 s each on 16 vCPUs (Intel Xeon)."]}